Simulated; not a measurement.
{"formula": "Y3PdTe2", "space_group": "C2/m", "property": "electric field gradients and quadrupole couplings", "method": {"name": "r²SCAN+rVV10", "program": "our DFT code", "known_error": "In our tests on 74 crystals, 83 quadrupole couplings of various elements lay typically 10% from the measured ones, and within 25% four times in five, though small ones can be far off."}, "notes": ["The gradients are for atoms at rest. Vzz is the tensor's principal value of largest size. A coupling is the size of eQVzz/h, for the isotope's tabulated quadrupole moment Q (Stone, IAEA, INDC(NDS)-0833, 2021). A site's number counts its element's sites in the structure's order.", "Spin–orbit coupling is left out, which can move the gradients at and beside Te. In our tests it moved some heavy elements' by next to nothing, and Bi's in Bi₂Se₃ by over half.", "The gradient at Pd is what is left of large parts that cancel. In our repeats of gradients over 0.3 × 10²¹ V/m² that passed our other checks, our DFT code's and VASP's sizes differed by over a quarter at 3 of 36 sites of Pd and 12 of 55 of Pt."], "caution": "Some of these results are doubtful; see the notes after them.", "structure": {"cell": {"a": 7.264, "b": 12.643, "c": 7.643, "beta": 108.78}, "sites": [["Y", "4i", 0.2852, 0, 0.7799], ["Y", "8j", 0.2448, 0.3217, 0.7732], ["Pd", "4g", 0, 0.3302, 0], ["Te", "2a", 0, 0, 0], ["Te", "2d", 0, 0.5, 0.5], ["Te", "4h", 0, 0.1569, 0.5]], "relaxed_in": "r²SCAN+rVV10", "starting_structure": "a calculated one from the Alexandria database"}, "values": {"sites": {"Y1": {"Vzz_1e21_V_per_m2": -1.67, "asymmetry": 0.34}, "Y2": {"Vzz_1e21_V_per_m2": -1.17, "asymmetry": 0.7}, "Pd": {"Vzz_1e21_V_per_m2": -4.07, "asymmetry": 0.45, "Vzz_axis": "at 59° to its shortest bond (to Y)", "isotope": "105Pd", "quadrupole_coupling_size_MHz": 65.0, "highest_NQR_line_MHz": 18.8}, "Te1": {"Vzz_1e21_V_per_m2": -0.99, "asymmetry": 0.81}, "Te2": {"Vzz_1e21_V_per_m2": -8.77, "asymmetry": 0.11}, "Te3": {"Vzz_1e21_V_per_m2": 4.36, "asymmetry": 0.79}}}, "ground_state": {"method": "r²SCAN+rVV10", "program": "our DFT code", "energy_above_hull_meV_per_atom": 44, "magnetic_order": "none"}, "notes_on_the_results": {"notes": ["By Löwdin's projections, Pd's d orbitals hold 9.29 electrons, and dxy + dx²−y² − (dxz + dyz)/2 − dz² is 0.00, with z along the axis of Vzz. These counts move charge from anions to cations, so they compare only between sites with like neighbours, and to about 0.03 electron. A positive imbalance makes Vzz more positive, but uneven p orbitals, which aren't counted, often outweigh it.", "At Y1, Y2, Te1, Te2 and Te3, a coarser mesh of k-points may change the gradient by up to a quarter, or by 0.04 × 10²¹ V/m² where it is small.", "Where the asymmetry is near 1, Vzz's sign and axis say little."]}, "run_times": {"this_property": ["Our DFT code, r²SCAN+rVV10 single point with electric field gradients, 2 runs (12 atoms): 23 s (294 k-points) and 30 s (648 k-points) on 16 vCPUs (AMD EPYC).", "Our DFT code, r²SCAN+rVV10 single point (12 atoms, 294 k-points): 28 s on 16 vCPUs (AMD EPYC).", "Together these used 22 vCPU-minutes."]}}